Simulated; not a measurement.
{"formula": "TiCu5Zn4", "space_group": "P4/mmm", "property": "magnetic ground state among collinear orders", "method": {"name": "r²SCAN", "program": "dft", "known_error": "On metals with no moment on V to Ni or in an f shell in our tests, it told rightly whether a magnet has a net moment or is an antiferromagnet in 4 of 7, gave moments to 7 of 18 that have no magnetic order, and made weak magnets' moments several times too large. Its competing phases and elements may have used any of our builds. Put on one zero, their energies agreed within 0.13 meV per atom in nine of ten, but about one magnetic run in fifty ended in another state."}, "notes": ["The moments are spins alone, and a site's is that within a sphere whose radius is about 0.4 of its atom's shortest bond.", "r²SCAN can give a metal moments that are too large, or that the real one lacks, and can choose the wrong order."], "caution": "Some of these results are doubtful; see the notes after them.", "values": {"magnetic_order": "antiferromagnetic", "kind_of_order_is_decided_in_this_method": false, "net_moment_μB_per_formula_unit": 0.0, "site_moments_μB": {"Ti": [0.64, -0.64]}, "list_of_orders": [{"order": "the ground state's order (spins opposed in none of the Ti–Ti pairs at 2.88 Å and all at 15.48 Å)", "energy_meV_per_magnetic_atom": -2.4}, {"order": "spins opposed in none of the Ti–Ti pairs at 2.88 Å and half at 15.48 Å", "energy_meV_per_magnetic_atom": -0.6}, {"order": "parallel spins", "energy_meV_per_magnetic_atom": 0}, {"order": "spins opposed in 1/4 of the Ti–Ti pairs at 2.88 Å and none at 15.48 Å", "energy_meV_per_magnetic_atom": 23}]}, "structure": {"cell": {"a": 2.851, "c": 15.75}, "sites": [["Ti", "1a", 0, 0, 0], ["Cu", "1d", 0.5, 0.5, 0.5], ["Cu", "2h", 0.5, 0.5, 0.1126], ["Cu", "2h", 0.5, 0.5, 0.306], ["Zn", "2g", 0, 0, 0.208], ["Zn", "2g", 0, 0, 0.4031]], "relaxed_in": "r²SCAN", "starting_structure": "a calculated one from the Alexandria database"}, "ground_state": {"method": "r²SCAN", "program": "dft", "energy_above_hull_meV_per_atom": 31}, "notes_on_the_results": {"notes": ["By their coarse meshes of k-points, the list's energies can be several meV off.", "The magnetic order is undecided, since the lowest states are too close to rank with confidence. One of them has a net moment of 0.9 μB per formula unit, and the values are for another. Spins are parallel out to 15.36 Å, and opposed in all of the Ti–Ti pairs at 15.75 Å and in all at 16.01 Å. The spins form alternating (001) layers, 15.8 Å apart.", "This is the lowest state found from 11 collinear starts. The list's distances and energies, per Ti, are from rougher runs with fewer k-points, on the structure to which parallel spins first relaxed. With the two compared states relaxed and with the full k-points, this state lies 0.8 meV per Ti below parallel spins. The list leaves out further states, from +23 up."]}}